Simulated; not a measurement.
{"material": "amorphous Ti₀.₆Ca₀.₄O₁.₁₆N₀.₂₉ on GaN", "family": "amorphous insulators on GaN and silicon carbide", "design": {"channel": "GaN", "host": "Ti", "guest": "Ca", "share": 0.4, "nitrogen": 0.2}, "what": "one periodic stack of amorphous Ti₀.₆Ca₀.₄O₁.₁₆N₀.₂₉ and GaN(0001), with two interfaces", "formula": "Ca19Ga120Ti28H18N136O60", "method": "Quenched from the melt with the learned potential PET-MAD, and partly relaxed in r²SCAN with the channel's inner planes held. The barriers use this stack's line-up, HSE06 edges for the channel, and dielectric-dependent PBE0 edges for the vibrating glass. The channel is two mirrored halves, whose backs are capped with hydrogen and face each other across a gap.", "check_against_measurements": {"summary": "Barriers for holes were compared with 18 photoemission values from three groups, mostly of simple oxides on GaN. A change of insulator within one group's values was 0.63 eV off, against 1.03 eV for predicting no change, but among the metal oxides alone it was hardly better than predicting no change. Barriers for electrons failed the same check (1.6 eV off, no better than no change), and oxynitrides, the interface's own dipole and the other properties are unchecked.", "properties": {"barrier for holes": {"bar": "missed, with an error in a change of 0.63 eV, where 0.5 was allowed and predicting no change gives 1.03", "least_change_taken_as_resolved": "0.65 eV"}}, "failed": {"barrier for electrons": "an error in a change of 1.63 eV, against a bar of 0.50 and 1.60 for predicting no change"}}, "known_limit": "Against 12 measured cases on GaN and SiC, ten of this method's conduction edges were within about 0.8 eV, as often high as low. MgO's was about 3 eV too low, and that of an oxide of Al and Ti 1.5 eV too high. So a change in the barrier for electrons between insulators was no better than predicting none.", "caveats": ["By our own rule, a cell is partly crystallised if its cations' strongest Bragg peak is over half a perfect crystal's. Glassy ones have 0.15 to 0.4 of it, and some lie between.", "The hybrid's gaps of these glasses can miss those of real films by about 2 eV either way. Silica's is 9.9 eV against a measured 8.9 (Afanas'ev and Stesmans, 2000), and MgO's barriers on GaN are 2.3 eV for holes and 0.1 for electrons, against a measured 1.2 and 2.8 (Supardan and colleagues, 2019)."], "against_photoemission": "This very pair wasn't compared. In the check's TiO₂ on GaN, the insulator's conduction edge over the channel's valence edge is 0.53 eV above one group's measured value, and the barrier for holes is 0.34 eV above one group's measured value. Nitrogen moves the valence edge, and this design may miss by another amount.", "quench_ps": 13.8, "partly_crystallised": false, "strongest_bragg_peak_of_the_cations": 0.217, "barriers_ev": {"electrons": 0.859, "holes": 0.089}, "r2scan_gap_at_one_k_point_ev": 1.274, "largest_force_left_ev_angstrom": 0.072, "structure_from_learned_potential": {"lattice_angstrom": [[9.567, 5.524, 0.0], [-9.567, 5.524, 0.0], [0.0, 0.0, 46.957]], "sites_fractional": [["Ga", 0.9878, 0.4949, 0.5998], ["Ga", 0.172, 0.8407, 0.5976], ["Ga", 0.0011, 0.9965, 0.59], ["Ga", 0.1748, 0.3302, 0.5988], ["Ga", 0.3204, 0.661, 0.5992], ["Ga", 0.3584, 0.1783, 0.5988], ["Ga", 0.4993, 0.505, 0.5971], ["Ga", 0.6614, 0.8343, 0.5961], ["Ga", 0.5001, 0.9966, 0.5977], ["Ga", 0.6396, 0.3195, 0.5975], ["Ga", 0.8271, 0.6558, 0.594], ["Ga", 0.8371, 0.1677, 0.5999], ["N", 0.1549, 0.6645, 0.5844], ["N", 0.3388, 0.0029, 0.5833], ["N", 0.1738, 0.1622, 0.5851], ["N", 0.3298, 0.5002, 0.5839], ["N", 0.4923, 0.8265, 0.5837], ["N", 0.4965, 0.346, 0.5797], ["N", 0.6675, 0.6718, 0.5831], ["N", 0.834, 0.0009, 0.584], ["N", 0.6694, 0.164, 0.585], ["N", 0.8201, 0.4852, 0.5835], ["N", 0.9967, 0.8274, 0.5833], ["N", 0.0043, 0.3324, 0.5866], ["Ga", 0.1651, 0.6659, 0.543], ["Ga", 0.3344, 0.0008, 0.5422], ["Ga", 0.1708, 0.169, 0.5421], ["Ga", 0.3335, 0.5006, 0.5426], ["Ga", 0.4977, 0.832, 0.5423], ["Ga", 0.5001, 0.335, 0.5404], ["Ga", 0.6656, 0.6664, 0.5417], ["Ga", 0.8317, 0.0005, 0.5415], ["Ga", 0.6671, 0.1666, 0.5429], ["Ga", 0.8317, 0.4965, 0.5422], ["Ga", 0.0002, 0.831, 0.5411], ["Ga", 0.0009, 0.3337, 0.5435], ["N", 0.0, 0.5, 0.5286], ["N", 0.1667, 0.8333, 0.5286], ["N", 0.0, 0.0, 0.5286], ["N", 0.1667, 0.3333, 0.5286], ["N", 0.3333, 0.6667, 0.5286], ["N", 0.3333, 0.1667, 0.5286], ["N", 0.5, 0.5, 0.5286], ["N", 0.6667, 0.8333, 0.5286], ["N", 0.5, 0.0, 0.5286], ["N", 0.6667, 0.3333, 0.5286], ["N", 0.8333, 0.6667, 0.5286], ["N", 0.8333, 0.1667, 0.5286], ["Ga", 0.0, 0.5, 0.4869], ["Ga", 0.1667, 0.8333, 0.4869], ["Ga", 0.0, 0.0, 0.4869], ["Ga", 0.1667, 0.3333, 0.4869], ["Ga", 0.3333, 0.6667, 0.4869], ["Ga", 0.3333, 0.1667, 0.4869], ["Ga", 0.5, 0.5, 0.4869], ["Ga", 0.6667, 0.8333, 0.4869], ["Ga", 0.5, 0.0, 0.4869], ["Ga", 0.6667, 0.3333, 0.4869], ["Ga", 0.8333, 0.6667, 0.4869], ["Ga", 0.8333, 0.1667, 0.4869], ["N", 0.1667, 0.6667, 0.4733], ["N", 0.3333, 1.0, 0.4733], ["N", 0.1667, 0.1667, 0.4733], ["N", 0.3333, 0.5, 0.4733], ["N", 0.5, 0.8333, 0.4733], ["N", 0.5, 0.3333, 0.4733], ["N", 0.6667, 0.6667, 0.4733], ["N", 0.8333, 1.0, 0.4733], ["N", 0.6667, 0.1667, 0.4733], ["N", 0.8333, 0.5, 0.4733], ["N", 0.0, 0.8333, 0.4733], ["N", 1.0, 0.3333, 0.4733], ["Ga", 0.1667, 0.6667, 0.4316], ["Ga", 0.3333, 1.0, 0.4316], ["Ga", 0.1667, 0.1667, 0.4316], ["Ga", 0.3333, 0.5, 0.4316], ["Ga", 0.5, 0.8333, 0.4316], ["Ga", 0.5, 0.3333, 0.4316], ["Ga", 0.6667, 0.6667, 0.4316], ["Ga", 0.8333, 1.0, 0.4316], ["Ga", 0.6667, 0.1667, 0.4316], ["Ga", 0.8333, 0.5, 0.4316], ["Ga", 0.0, 0.8333, 0.4316], ["Ga", 1.0, 0.3333, 0.4316], ["N", 0.0, 0.5, 0.418], ["N", 0.1667, 0.8333, 0.418], ["N", 0.0, 0.0, 0.418], ["N", 0.1667, 0.3333, 0.418], ["N", 0.3333, 0.6667, 0.418], ["N", 0.3333, 0.1667, 0.418], ["N", 0.5, 0.5, 0.418], ["N", 0.6667, 0.8333, 0.418], ["N", 0.5, 0.0, 0.418], ["N", 0.6667, 0.3333, 0.418], ["N", 0.8333, 0.6667, 0.418], ["N", 0.8333, 0.1667, 0.418], ["Ga", 0.0, 0.5, 0.3763], ["Ga", 0.1667, 0.8333, 0.3763], ["Ga", 0.0, 0.0, 0.3763], ["Ga", 0.1667, 0.3333, 0.3763], ["Ga", 0.3333, 0.6667, 0.3763], ["Ga", 0.3333, 0.1667, 0.3763], ["Ga", 0.5, 0.5, 0.3763], ["Ga", 0.6667, 0.8333, 0.3763], ["Ga", 0.5, 0.0, 0.3763], ["Ga", 0.6667, 0.3333, 0.3763], ["Ga", 0.8333, 0.6667, 0.3763], ["Ga", 0.8333, 0.1667, 0.3763], ["N", 0.1667, 0.6667, 0.3626], ["N", 0.3333, 1.0, 0.3626], ["N", 0.1667, 0.1667, 0.3626], ["N", 0.3333, 0.5, 0.3626], ["N", 0.5, 0.8333, 0.3626], ["N", 0.5, 0.3333, 0.3626], ["N", 0.6667, 0.6667, 0.3626], ["N", 0.8333, 1.0, 0.3626], ["N", 0.6667, 0.1667, 0.3626], ["N", 0.8333, 0.5, 0.3626], ["N", 0.0, 0.8333, 0.3626], ["N", 1.0, 0.3333, 0.3626], ["H", 0.3333, 1.0, 0.3409], ["H", 0.1667, 0.1667, 0.3409], ["H", 0.3333, 0.5, 0.3409], ["H", 0.5, 0.8333, 0.3409], ["H", 0.6667, 0.6667, 0.3409], ["H", 0.6667, 0.1667, 0.3409], ["H", 0.8333, 0.5, 0.3409], ["H", 0.0, 0.8333, 0.3409], ["H", 1.0, 0.3333, 0.3409], ["Ga", 0.9986, 0.4975, 0.0013], ["Ga", 0.1652, 0.834, 0.0085], ["Ga", 0.9984, 0.0009, 0.0014], ["Ga", 0.1657, 0.337, 0.9981], ["Ga", 0.3326, 0.6694, 0.9999], ["Ga", 0.3297, 0.1677, 0.9996], ["Ga", 0.4983, 0.5053, 0.0026], ["Ga", 0.6694, 0.8387, 0.0011], ["Ga", 0.5, 0.0019, 0.9957], ["Ga", 0.6671, 0.336, 0.998], ["Ga", 0.8318, 0.6683, 0.0021], ["Ga", 0.8379, 0.1744, 0.9964], ["N", 0.1673, 0.668, 0.0143], ["N", 0.334, 0.0026, 0.0128], ["N", 0.1655, 0.1679, 0.0134], ["N", 0.3315, 0.5035, 0.0142], ["N", 0.5012, 0.8386, 0.0128], ["N", 0.4992, 0.3352, 0.0126], ["N", 0.6663, 0.6705, 0.0148], ["N", 0.8333, 0.005, 0.0133], ["N", 0.6648, 0.1684, 0.0115], ["N", 0.8306, 0.5002, 0.0136], ["N", 0.999, 0.8344, 0.0155], ["N", 0.0005, 0.334, 0.0149], ["Ga", 0.1668, 0.6645, 0.0564], ["Ga", 0.3366, 0.0029, 0.0556], ["Ga", 0.1669, 0.1678, 0.055], ["Ga", 0.332, 0.4997, 0.0554], ["Ga", 0.5003, 0.8347, 0.0547], ["Ga", 0.5008, 0.3335, 0.0549], ["Ga", 0.6663, 0.6674, 0.0561], ["Ga", 0.8331, 0.0019, 0.055], ["Ga", 0.6673, 0.167, 0.0536], ["Ga", 0.8325, 0.4988, 0.0552], ["Ga", 0.9985, 0.8337, 0.057], ["Ga", 0.9998, 0.332, 0.0552], ["N", 0.0, 0.5, 0.0689], ["N", 0.1667, 0.8333, 0.0689], ["N", 0.0, 0.0, 0.0689], ["N", 0.1667, 0.3333, 0.0689], ["N", 0.3333, 0.6667, 0.0689], ["N", 0.3333, 0.1667, 0.0689], ["N", 0.5, 0.5, 0.0689], ["N", 0.6667, 0.8333, 0.0689], ["N", 0.5, 0.0, 0.0689], ["N", 0.6667, 0.3333, 0.0689], ["N", 0.8333, 0.6667, 0.0689], ["N", 0.8333, 0.1667, 0.0689], ["Ga", 0.0, 0.5, 0.1106], ["Ga", 0.1667, 0.8333, 0.1106], ["Ga", 0.0, 0.0, 0.1106], ["Ga", 0.1667, 0.3333, 0.1106], ["Ga", 0.3333, 0.6667, 0.1106], ["Ga", 0.3333, 0.1667, 0.1106], ["Ga", 0.5, 0.5, 0.1106], ["Ga", 0.6667, 0.8333, 0.1106], ["Ga", 0.5, 0.0, 0.1106], ["Ga", 0.6667, 0.3333, 0.1106], ["Ga", 0.8333, 0.6667, 0.1106], ["Ga", 0.8333, 0.1667, 0.1106], ["N", 0.1667, 0.6667, 0.1243], ["N", 0.3333, 1.0, 0.1243], ["N", 0.1667, 0.1667, 0.1243], ["N", 0.3333, 0.5, 0.1243], ["N", 0.5, 0.8333, 0.1243], ["N", 0.5, 0.3333, 0.1243], ["N", 0.6667, 0.6667, 0.1243], ["N", 0.8333, 1.0, 0.1243], ["N", 0.6667, 0.1667, 0.1243], ["N", 0.8333, 0.5, 0.1243], ["N", 0.0, 0.8333, 0.1243], ["N", 1.0, 0.3333, 0.1243], ["Ga", 0.1667, 0.6667, 0.1659], ["Ga", 0.3333, 1.0, 0.1659], ["Ga", 0.1667, 0.1667, 0.1659], ["Ga", 0.3333, 0.5, 0.1659], ["Ga", 0.5, 0.8333, 0.1659], ["Ga", 0.5, 0.3333, 0.1659], ["Ga", 0.6667, 0.6667, 0.1659], ["Ga", 0.8333, 1.0, 0.1659], ["Ga", 0.6667, 0.1667, 0.1659], ["Ga", 0.8333, 0.5, 0.1659], ["Ga", 0.0, 0.8333, 0.1659], ["Ga", 1.0, 0.3333, 0.1659], ["N", 0.0, 0.5, 0.1796], ["N", 0.1667, 0.8333, 0.1796], ["N", 0.0, 0.0, 0.1796], ["N", 0.1667, 0.3333, 0.1796], ["N", 0.3333, 0.6667, 0.1796], ["N", 0.3333, 0.1667, 0.1796], ["N", 0.5, 0.5, 0.1796], ["N", 0.6667, 0.8333, 0.1796], ["N", 0.5, 0.0, 0.1796], ["N", 0.6667, 0.3333, 0.1796], ["N", 0.8333, 0.6667, 0.1796], ["N", 0.8333, 0.1667, 0.1796], ["Ga", 0.0, 0.5, 0.2212], ["Ga", 0.1667, 0.8333, 0.2212], ["Ga", 0.0, 0.0, 0.2212], ["Ga", 0.1667, 0.3333, 0.2212], ["Ga", 0.3333, 0.6667, 0.2212], ["Ga", 0.3333, 0.1667, 0.2212], ["Ga", 0.5, 0.5, 0.2212], ["Ga", 0.6667, 0.8333, 0.2212], ["Ga", 0.5, 0.0, 0.2212], ["Ga", 0.6667, 0.3333, 0.2212], ["Ga", 0.8333, 0.6667, 0.2212], ["Ga", 0.8333, 0.1667, 0.2212], ["N", 0.1667, 0.6667, 0.2349], ["N", 0.3333, 1.0, 0.2349], ["N", 0.1667, 0.1667, 0.2349], ["N", 0.3333, 0.5, 0.2349], ["N", 0.5, 0.8333, 0.2349], ["N", 0.5, 0.3333, 0.2349], ["N", 0.6667, 0.6667, 0.2349], ["N", 0.8333, 1.0, 0.2349], ["N", 0.6667, 0.1667, 0.2349], ["N", 0.8333, 0.5, 0.2349], ["N", 0.0, 0.8333, 0.2349], ["N", 1.0, 0.3333, 0.2349], ["H", 0.3333, 1.0, 0.2566], ["H", 0.1667, 0.1667, 0.2566], ["H", 0.3333, 0.5, 0.2566], ["H", 0.5, 0.8333, 0.2566], ["H", 0.6667, 0.6667, 0.2566], ["H", 0.6667, 0.1667, 0.2566], ["H", 0.8333, 0.5, 0.2566], ["H", 0.0, 0.8333, 0.2566], ["H", 1.0, 0.3333, 0.2566], ["O", 0.9446, 0.1011, 0.7647], ["N", 0.8581, 0.2044, 0.9573], ["O", 0.3461, 0.6992, 0.8079], ["N", 0.501, 0.2363, 0.6295], ["Ti", 0.6572, 0.047, 0.8058], ["O", 0.2851, 0.8357, 0.8709], ["Ti", 0.3755, 0.2434, 0.7149], ["Ca", 0.1129, 0.4414, 0.6582], ["O", 0.5305, 0.5811, 0.7845], ["O", 0.4953, 0.1262, 0.8943], ["O", 0.0332, 0.4865, 0.9099], ["O", 0.0305, 0.7675, 0.7053], ["O", 0.9869, 0.9676, 0.9627], ["O", 0.3019, 0.3072, 0.86], ["Ti", 0.9582, 0.3417, 0.8801], ["O", 0.381, 0.1277, 0.8455], ["Ti", 0.7754, 0.3348, 0.7428], ["Ti", 0.0562, 0.0552, 0.7485], ["N", 0.5174, 0.5366, 0.6377], ["O", 0.0626, 0.916, 0.7679], ["O", 0.6522, 0.3528, 0.9571], ["O", 0.9476, 0.4784, 0.6386], ["O", 0.8343, 0.7115, 0.9111], ["Ca", 0.9275, 0.6692, 0.7603], ["Ti", 0.4833, 0.3496, 0.9463], ["O", 0.9439, 0.9821, 0.7156], ["O", 0.9407, 0.9634, 0.9096], ["Ti", 0.0195, 0.8873, 0.8129], ["Ca", 0.1955, 0.4978, 0.8344], ["Ti", 0.6083, 0.1767, 0.8611], ["O", 0.6216, 0.1486, 0.6764], ["O", 0.188, 0.8779, 0.8142], ["O", 0.7691, 0.2647, 0.885], ["Ti", 0.692, 0.688, 0.6486], ["O", 0.9646, 0.395, 0.744], ["O", 0.8399, 0.692, 0.9637], ["Ti", 0.2331, 0.6338, 0.7779], ["N", 0.8392, 0.726, 0.8054], ["O", 0.1996, 0.3082, 0.638], ["Ca", 0.0187, 0.2978, 0.7887], ["Ti", 0.148, 0.6404, 0.886], ["O", 0.0089, 0.5057, 0.9631], ["N", 0.1047, 0.0826, 0.8198], ["O", 0.0629, 0.2967, 0.6991], ["O", 0.3572, 0.6926, 0.9608], ["O", 0.7989, 0.2114, 0.8005], ["O", 0.4855, 0.0063, 0.9572], ["O", 0.0053, 0.2907, 0.8474], ["Ca", 0.4604, 0.7976, 0.852], ["O", 0.0246, 0.5409, 0.8585], ["O", 0.6757, 0.8208, 0.9598], ["N", 0.733, 0.4081, 0.7745], ["O", 0.9083, 0.8615, 0.6649], ["Ti", 0.3816, 0.4263, 0.7722], ["N", 0.1683, 0.3471, 0.9588], ["Ca", 0.325, 0.9443, 0.9225], ["O", 0.6754, 0.8925, 0.7918], ["Ti", 0.8836, 0.8048, 0.7013], ["Ti", 0.2826, 0.2343, 0.822], ["N", 0.2062, 0.0435, 0.8938], ["O", 0.275, 0.6361, 0.6366], ["Ti", 0.6474, 0.5186, 0.7179], ["Ti", 0.3669, 0.201, 0.8834], ["O", 0.6831, 0.1325, 0.737], ["O", 0.3346, 0.1808, 0.9596], ["O", 0.0181, 0.2524, 0.9041], ["Ti", 0.2269, 0.9408, 0.8519], ["O", 0.1594, 0.5935, 0.6991], ["Ti", 0.1249, 0.4379, 0.7235], ["N", 0.6286, 0.9316, 0.6937], ["O", 0.1778, 0.8835, 0.6352], ["N", 0.4609, 0.3563, 0.9093], ["N", 0.4128, 0.272, 0.791], ["N", 0.0229, 0.8577, 0.8556], ["O", 0.2818, 0.5969, 0.8762], ["O", 0.0999, 0.7558, 0.9117], ["O", 0.2507, 0.3706, 0.8047], ["O", 0.6931, 0.6558, 0.6868], ["Ca", 0.7425, 0.9559, 0.7426], ["O", 0.513, 0.7019, 0.9095], ["Ca", 0.3669, 0.0459, 0.6582], ["Ti", 0.1974, 0.7636, 0.7149], ["O", 0.0681, 0.5315, 0.7968], ["Ca", 0.0346, 0.1151, 0.8668], ["Ca", 0.4682, 0.5306, 0.8786], ["O", 0.5253, 0.0881, 0.7897], ["Ti", 0.6692, 0.0119, 0.6567], ["N", 0.2515, 0.4891, 0.755], ["Ca", 0.8872, 0.5613, 0.934], ["Ca", 0.3073, 0.0028, 0.7725], ["Ti", 0.0082, 0.848, 0.8946], ["Ca", 0.4165, 0.7194, 0.6722], ["O", 0.3355, 0.4874, 0.6839], ["O", 0.667, 0.8392, 0.6368], ["N", 0.6124, 0.0324, 0.8446], ["Ti", 0.8391, 0.8324, 0.9415], ["O", 0.5012, 0.5185, 0.9618], ["O", 0.8064, 0.628, 0.6335], ["Ti", 0.0221, 0.3559, 0.9431], ["N", 0.2142, 0.763, 0.7526], ["Ti", 0.3776, 0.3892, 0.6612], ["Ti", 0.497, 0.6781, 0.9455], ["Ti", 0.5554, 0.0431, 0.7078], ["Ca", 0.017, 0.6979, 0.6556], ["Ca", 0.1275, 0.1486, 0.9341], ["O", 0.2316, 0.1992, 0.7424], ["O", 0.8418, 0.1372, 0.64], ["Ca", 0.8734, 0.512, 0.8215], ["O", 0.4266, 0.1192, 0.7236], ["N", 0.7609, 0.4445, 0.7138], ["Ti", 0.665, 0.7238, 0.8068], ["O", 0.5869, 0.6867, 0.8415], ["O", 0.5077, 0.9584, 0.6367], ["O", 0.7731, 0.7021, 0.735], ["O", 0.2708, 0.1837, 0.6813], ["O", 0.653, 0.3269, 0.8348], ["Ca", 0.6654, 0.1697, 0.9326], ["Ti", 0.5833, 0.2782, 0.797], ["Ca", 0.6931, 0.371, 0.6616], ["O", 0.4806, 0.415, 0.7385], ["O", 0.3593, 0.8862, 0.6961], ["O", 0.517, 0.3808, 0.6878], ["Ca", 0.0391, 0.1165, 0.6711]]}, "structure_after_r2scan": {"lattice_angstrom": [[9.567, 5.524, 0.0], [-9.567, 5.524, 0.0], [0.0, 0.0, 46.957]], "sites_fractional": [["Ga", 0.989, 0.4938, 0.6001], ["Ga", 0.1729, 0.8397, 0.5978], ["Ga", 0.0019, 0.9957, 0.5906], ["Ga", 0.1757, 0.3289, 0.5991], ["Ga", 0.321, 0.6595, 0.5996], ["Ga", 0.3594, 0.1768, 0.5991], ["Ga", 0.5, 0.5038, 0.5974], ["Ga", 0.6627, 0.833, 0.5963], ["Ga", 0.5009, 0.995, 0.5979], ["Ga", 0.6408, 0.3181, 0.598], ["Ga", 0.8282, 0.655, 0.5939], ["Ga", 0.8377, 0.1662, 0.6], ["N", 0.1563, 0.6638, 0.5846], ["N", 0.3398, 0.0018, 0.5834], ["N", 0.1746, 0.1613, 0.5851], ["N", 0.3309, 0.499, 0.5841], ["N", 0.4933, 0.825, 0.5838], ["N", 0.498, 0.3447, 0.58], ["N", 0.6681, 0.6704, 0.5831], ["N", 0.8347, 0.9999, 0.584], ["N", 0.67, 0.1625, 0.585], ["N", 0.8213, 0.4842, 0.5836], ["N", 0.9977, 0.8269, 0.5833], ["N", 0.0052, 0.3312, 0.5866], ["Ga", 0.1652, 0.6659, 0.5432], ["Ga", 0.3347, 0.0007, 0.5424], ["Ga", 0.1708, 0.1688, 0.5424], ["Ga", 0.3336, 0.5005, 0.5428], ["Ga", 0.4977, 0.8317, 0.5425], ["Ga", 0.5002, 0.3351, 0.5406], ["Ga", 0.6656, 0.6663, 0.5418], ["Ga", 0.8318, 0.0004, 0.5417], ["Ga", 0.6671, 0.1663, 0.5431], ["Ga", 0.8317, 0.4961, 0.5424], ["Ga", 0.0004, 0.8311, 0.5413], ["Ga", 0.001, 0.3337, 0.5437], ["N", 0.0, 0.5, 0.5286], ["N", 0.1667, 0.8333, 0.5286], ["N", 0.0, 0.0, 0.5286], ["N", 0.1667, 0.3333, 0.5286], ["N", 0.3333, 0.6667, 0.5286], ["N", 0.3333, 0.1667, 0.5286], ["N", 0.5, 0.5, 0.5286], ["N", 0.6667, 0.8333, 0.5286], ["N", 0.5, 0.0, 0.5286], ["N", 0.6667, 0.3333, 0.5286], ["N", 0.8333, 0.6667, 0.5286], ["N", 0.8333, 0.1667, 0.5286], ["Ga", 0.0, 0.5, 0.4869], ["Ga", 0.1667, 0.8333, 0.4869], ["Ga", 0.0, 0.0, 0.4869], ["Ga", 0.1667, 0.3333, 0.4869], ["Ga", 0.3333, 0.6667, 0.4869], ["Ga", 0.3333, 0.1667, 0.4869], ["Ga", 0.5, 0.5, 0.4869], ["Ga", 0.6667, 0.8333, 0.4869], ["Ga", 0.5, 0.0, 0.4869], ["Ga", 0.6667, 0.3333, 0.4869], ["Ga", 0.8333, 0.6667, 0.4869], ["Ga", 0.8333, 0.1667, 0.4869], ["N", 0.1667, 0.6667, 0.4733], ["N", 0.3333, 1.0, 0.4733], ["N", 0.1667, 0.1667, 0.4733], ["N", 0.3333, 0.5, 0.4733], ["N", 0.5, 0.8333, 0.4733], ["N", 0.5, 0.3333, 0.4733], ["N", 0.6667, 0.6667, 0.4733], ["N", 0.8333, 1.0, 0.4733], ["N", 0.6667, 0.1667, 0.4733], ["N", 0.8333, 0.5, 0.4733], ["N", 0.0, 0.8333, 0.4733], ["N", 1.0, 0.3333, 0.4733], ["Ga", 0.1667, 0.6667, 0.4316], ["Ga", 0.3333, 1.0, 0.4316], ["Ga", 0.1667, 0.1667, 0.4316], ["Ga", 0.3333, 0.5, 0.4316], ["Ga", 0.5, 0.8333, 0.4316], ["Ga", 0.5, 0.3333, 0.4316], ["Ga", 0.6667, 0.6667, 0.4316], ["Ga", 0.8333, 1.0, 0.4316], ["Ga", 0.6667, 0.1667, 0.4316], ["Ga", 0.8333, 0.5, 0.4316], ["Ga", 0.0, 0.8333, 0.4316], ["Ga", 1.0, 0.3333, 0.4316], ["N", 0.0, 0.5, 0.418], ["N", 0.1667, 0.8333, 0.418], ["N", 0.0, 0.0, 0.418], ["N", 0.1667, 0.3333, 0.418], ["N", 0.3333, 0.6667, 0.418], ["N", 0.3333, 0.1667, 0.418], ["N", 0.5, 0.5, 0.418], ["N", 0.6667, 0.8333, 0.418], ["N", 0.5, 0.0, 0.418], ["N", 0.6667, 0.3333, 0.418], ["N", 0.8333, 0.6667, 0.418], ["N", 0.8333, 0.1667, 0.418], ["Ga", 0.0, 0.5, 0.3763], ["Ga", 0.1667, 0.8333, 0.3763], ["Ga", 0.0, 0.0, 0.3763], ["Ga", 0.1667, 0.3333, 0.3763], ["Ga", 0.3333, 0.6667, 0.3763], ["Ga", 0.3333, 0.1667, 0.3763], ["Ga", 0.5, 0.5, 0.3763], ["Ga", 0.6667, 0.8333, 0.3763], ["Ga", 0.5, 0.0, 0.3763], ["Ga", 0.6667, 0.3333, 0.3763], ["Ga", 0.8333, 0.6667, 0.3763], ["Ga", 0.8333, 0.1667, 0.3763], ["N", 0.1667, 0.6667, 0.3626], ["N", 0.3333, 1.0, 0.3626], ["N", 0.1667, 0.1667, 0.3626], ["N", 0.3333, 0.5, 0.3626], ["N", 0.5, 0.8333, 0.3626], ["N", 0.5, 0.3333, 0.3626], ["N", 0.6667, 0.6667, 0.3626], ["N", 0.8333, 1.0, 0.3626], ["N", 0.6667, 0.1667, 0.3626], ["N", 0.8333, 0.5, 0.3626], ["N", 0.0, 0.8333, 0.3626], ["N", 1.0, 0.3333, 0.3626], ["H", 0.3333, 1.0, 0.3409], ["H", 0.1667, 0.1667, 0.3409], ["H", 0.3333, 0.5, 0.3409], ["H", 0.5, 0.8333, 0.3409], ["H", 0.6667, 0.6667, 0.3409], ["H", 0.6667, 0.1667, 0.3409], ["H", 0.8333, 0.5, 0.3409], ["H", 0.0, 0.8333, 0.3409], ["H", 1.0, 0.3333, 0.3409], ["Ga", 0.0007, 0.4979, 0.0011], ["Ga", 0.1669, 0.8347, 0.0079], ["Ga", 0.9997, 0.001, 0.0013], ["Ga", 0.1669, 0.3367, 0.998], ["Ga", 0.3352, 0.6699, 0.9993], ["Ga", 0.331, 0.1681, 1.0], ["Ga", 0.5, 0.5055, 0.0024], ["Ga", 0.6709, 0.8386, 0.0007], ["Ga", 0.5015, 0.0022, 0.9961], ["Ga", 0.6688, 0.3359, 0.9982], ["Ga", 0.8338, 0.6687, 0.002], ["Ga", 0.8389, 0.1742, 0.9965], ["N", 0.1699, 0.669, 0.014], ["N", 0.3354, 0.003, 0.0131], ["N", 0.1665, 0.1678, 0.0137], ["N", 0.3335, 0.5043, 0.0141], ["N", 0.503, 0.8382, 0.0128], ["N", 0.501, 0.3361, 0.0129], ["N", 0.6679, 0.6709, 0.0147], ["N", 0.8344, 0.0044, 0.0133], ["N", 0.6662, 0.1688, 0.0119], ["N", 0.8326, 0.5006, 0.0136], ["N", 0.0007, 0.8347, 0.0155], ["N", 0.002, 0.3344, 0.0149], ["Ga", 0.1672, 0.6647, 0.0561], ["Ga", 0.3366, 0.0028, 0.0555], ["Ga", 0.1667, 0.1678, 0.055], ["Ga", 0.3321, 0.4998, 0.0552], ["Ga", 0.5006, 0.8346, 0.0545], ["Ga", 0.501, 0.3338, 0.0549], ["Ga", 0.6665, 0.6676, 0.0558], ["Ga", 0.8331, 0.0017, 0.0548], ["Ga", 0.6674, 0.167, 0.0537], ["Ga", 0.8326, 0.4988, 0.0551], ["Ga", 0.9987, 0.8338, 0.0568], ["Ga", 0.9999, 0.3321, 0.0552], ["N", 0.0, 0.5, 0.0689], ["N", 0.1667, 0.8333, 0.0689], ["N", 0.0, 0.0, 0.0689], ["N", 0.1667, 0.3333, 0.0689], ["N", 0.3333, 0.6667, 0.0689], ["N", 0.3333, 0.1667, 0.0689], ["N", 0.5, 0.5, 0.0689], ["N", 0.6667, 0.8333, 0.0689], ["N", 0.5, 0.0, 0.0689], ["N", 0.6667, 0.3333, 0.0689], ["N", 0.8333, 0.6667, 0.0689], ["N", 0.8333, 0.1667, 0.0689], ["Ga", 0.0, 0.5, 0.1106], ["Ga", 0.1667, 0.8333, 0.1106], ["Ga", 0.0, 0.0, 0.1106], ["Ga", 0.1667, 0.3333, 0.1106], ["Ga", 0.3333, 0.6667, 0.1106], ["Ga", 0.3333, 0.1667, 0.1106], ["Ga", 0.5, 0.5, 0.1106], ["Ga", 0.6667, 0.8333, 0.1106], ["Ga", 0.5, 0.0, 0.1106], ["Ga", 0.6667, 0.3333, 0.1106], ["Ga", 0.8333, 0.6667, 0.1106], ["Ga", 0.8333, 0.1667, 0.1106], ["N", 0.1667, 0.6667, 0.1243], ["N", 0.3333, 1.0, 0.1243], ["N", 0.1667, 0.1667, 0.1243], ["N", 0.3333, 0.5, 0.1243], ["N", 0.5, 0.8333, 0.1243], ["N", 0.5, 0.3333, 0.1243], ["N", 0.6667, 0.6667, 0.1243], ["N", 0.8333, 1.0, 0.1243], ["N", 0.6667, 0.1667, 0.1243], ["N", 0.8333, 0.5, 0.1243], ["N", 0.0, 0.8333, 0.1243], ["N", 1.0, 0.3333, 0.1243], ["Ga", 0.1667, 0.6667, 0.1659], ["Ga", 0.3333, 1.0, 0.1659], ["Ga", 0.1667, 0.1667, 0.1659], ["Ga", 0.3333, 0.5, 0.1659], ["Ga", 0.5, 0.8333, 0.1659], ["Ga", 0.5, 0.3333, 0.1659], ["Ga", 0.6667, 0.6667, 0.1659], ["Ga", 0.8333, 1.0, 0.1659], ["Ga", 0.6667, 0.1667, 0.1659], ["Ga", 0.8333, 0.5, 0.1659], ["Ga", 0.0, 0.8333, 0.1659], ["Ga", 1.0, 0.3333, 0.1659], ["N", 0.0, 0.5, 0.1796], ["N", 0.1667, 0.8333, 0.1796], ["N", 0.0, 0.0, 0.1796], ["N", 0.1667, 0.3333, 0.1796], ["N", 0.3333, 0.6667, 0.1796], ["N", 0.3333, 0.1667, 0.1796], ["N", 0.5, 0.5, 0.1796], ["N", 0.6667, 0.8333, 0.1796], ["N", 0.5, 0.0, 0.1796], ["N", 0.6667, 0.3333, 0.1796], ["N", 0.8333, 0.6667, 0.1796], ["N", 0.8333, 0.1667, 0.1796], ["Ga", 0.0, 0.5, 0.2212], ["Ga", 0.1667, 0.8333, 0.2212], ["Ga", 0.0, 0.0, 0.2212], ["Ga", 0.1667, 0.3333, 0.2212], ["Ga", 0.3333, 0.6667, 0.2212], ["Ga", 0.3333, 0.1667, 0.2212], ["Ga", 0.5, 0.5, 0.2212], ["Ga", 0.6667, 0.8333, 0.2212], ["Ga", 0.5, 0.0, 0.2212], ["Ga", 0.6667, 0.3333, 0.2212], ["Ga", 0.8333, 0.6667, 0.2212], ["Ga", 0.8333, 0.1667, 0.2212], ["N", 0.1667, 0.6667, 0.2349], ["N", 0.3333, 1.0, 0.2349], ["N", 0.1667, 0.1667, 0.2349], ["N", 0.3333, 0.5, 0.2349], ["N", 0.5, 0.8333, 0.2349], ["N", 0.5, 0.3333, 0.2349], ["N", 0.6667, 0.6667, 0.2349], ["N", 0.8333, 1.0, 0.2349], ["N", 0.6667, 0.1667, 0.2349], ["N", 0.8333, 0.5, 0.2349], ["N", 0.0, 0.8333, 0.2349], ["N", 1.0, 0.3333, 0.2349], ["H", 0.3333, 1.0, 0.2566], ["H", 0.1667, 0.1667, 0.2566], ["H", 0.3333, 0.5, 0.2566], ["H", 0.5, 0.8333, 0.2566], ["H", 0.6667, 0.6667, 0.2566], ["H", 0.6667, 0.1667, 0.2566], ["H", 0.8333, 0.5, 0.2566], ["H", 0.0, 0.8333, 0.2566], ["H", 1.0, 0.3333, 0.2566], ["O", 0.9422, 0.0941, 0.7651], ["N", 0.8562, 0.2033, 0.9576], ["O", 0.3447, 0.6894, 0.8089], ["N", 0.502, 0.2333, 0.6297], ["Ti", 0.6486, 0.0298, 0.8065], ["O", 0.2865, 0.8242, 0.8716], ["Ti", 0.3731, 0.2361, 0.715], ["Ca", 0.1118, 0.4359, 0.6592], ["O", 0.5319, 0.5695, 0.785], ["O", 0.4952, 0.116, 0.8951], ["O", 0.0275, 0.4779, 0.9103], ["O", 0.0275, 0.7576, 0.7061], ["O", 0.9902, 0.9679, 0.9628], ["O", 0.3, 0.2944, 0.8609], ["Ti", 0.9573, 0.3338, 0.8804], ["O", 0.3821, 0.1174, 0.8464], ["Ti", 0.7725, 0.3234, 0.7437], ["Ti", 0.0532, 0.0457, 0.7494], ["N", 0.5191, 0.5326, 0.6379], ["O", 0.0593, 0.9064, 0.7689], ["O", 0.6546, 0.3508, 0.9576], ["O", 0.9499, 0.4776, 0.6388], ["O", 0.8366, 0.7084, 0.9112], ["Ca", 0.9225, 0.6604, 0.7606], ["Ti", 0.4854, 0.3467, 0.9468], ["O", 0.9427, 0.9731, 0.7165], ["O", 0.9442, 0.9601, 0.9095], ["Ti", 0.0208, 0.8791, 0.8133], ["Ca", 0.1958, 0.4906, 0.835], ["Ti", 0.6074, 0.1662, 0.8617], ["O", 0.6201, 0.1414, 0.6767], ["O", 0.1919, 0.8739, 0.814], ["O", 0.7684, 0.2539, 0.8856], ["Ti", 0.6929, 0.6843, 0.6488], ["O", 0.9618, 0.3857, 0.7452], ["O", 0.8447, 0.6911, 0.9637], ["Ti", 0.2308, 0.6232, 0.779], ["N", 0.8399, 0.7185, 0.806], ["O", 0.1996, 0.3053, 0.6381], ["Ca", 0.0124, 0.2817, 0.7917], ["Ti", 0.1464, 0.631, 0.8866], ["O", 0.012, 0.5045, 0.9632], ["N", 0.0995, 0.0732, 0.8205], ["O", 0.0639, 0.2892, 0.6999], ["O", 0.3627, 0.6923, 0.9602], ["O", 0.7923, 0.1924, 0.8022], ["O", 0.4849, 0.0048, 0.9578], ["O", 0.0046, 0.2824, 0.8476], ["Ca", 0.4623, 0.7842, 0.8543], ["O", 0.0241, 0.5317, 0.8588], ["O", 0.6784, 0.8186, 0.9597], ["N", 0.7299, 0.3936, 0.7756], ["O", 0.9105, 0.8578, 0.6655], ["Ti", 0.381, 0.4155, 0.773], ["N", 0.1684, 0.3442, 0.9589], ["Ca", 0.3273, 0.9316, 0.9225], ["O", 0.6723, 0.8786, 0.7925], ["Ti", 0.8816, 0.7964, 0.7018], ["Ti", 0.2796, 0.2239, 0.8225], ["N", 0.2078, 0.0324, 0.8947], ["O", 0.2747, 0.6308, 0.6368], ["Ti", 0.645, 0.5099, 0.7183], ["Ti", 0.3669, 0.1894, 0.8838], ["O", 0.6793, 0.121, 0.7377], ["O", 0.3355, 0.1817, 0.9604], ["O", 0.02, 0.2471, 0.9044], ["Ti", 0.2297, 0.9288, 0.8518], ["O", 0.1565, 0.5823, 0.7001], ["Ti", 0.1209, 0.4277, 0.7249], ["N", 0.6283, 0.9239, 0.6935], ["O", 0.179, 0.8814, 0.6353], ["N", 0.4609, 0.3473, 0.9097], ["N", 0.41, 0.2592, 0.7918], ["N", 0.0265, 0.8419, 0.8561], ["O", 0.2784, 0.583, 0.8775], ["O", 0.1006, 0.7471, 0.9125], ["O", 0.2513, 0.3615, 0.8057], ["O", 0.6957, 0.6466, 0.6865], ["Ca", 0.7403, 0.9456, 0.7435], ["O", 0.5205, 0.7005, 0.9088], ["Ca", 0.3678, 0.041, 0.6589], ["Ti", 0.1946, 0.7522, 0.7155], ["O", 0.0661, 0.519, 0.798], ["Ca", 0.0349, 0.1087, 0.8675], ["Ca", 0.4641, 0.5186, 0.8793], ["O", 0.5194, 0.0741, 0.7903], ["Ti", 0.6686, 0.0076, 0.6568], ["N", 0.2503, 0.479, 0.7561], ["Ca", 0.8863, 0.5558, 0.9341], ["Ca", 0.3058, 0.9958, 0.7718], ["Ti", 0.013, 0.8424, 0.895], ["Ca", 0.415, 0.7131, 0.6727], ["O", 0.3378, 0.4827, 0.6838], ["O", 0.67, 0.8368, 0.6367], ["N", 0.6069, 0.0182, 0.8457], ["Ti", 0.8438, 0.8312, 0.9411], ["O", 0.5042, 0.5172, 0.9618], ["O", 0.8092, 0.6289, 0.6331], ["Ti", 0.0212, 0.351, 0.9436], ["N", 0.2117, 0.7522, 0.7533], ["Ti", 0.378, 0.3839, 0.6613], ["Ti", 0.5019, 0.676, 0.945], ["Ti", 0.5544, 0.0342, 0.708], ["Ca", 0.0168, 0.6975, 0.656], ["Ca", 0.1313, 0.1472, 0.9341], ["O", 0.2296, 0.1864, 0.7428], ["O", 0.8404, 0.1356, 0.64], ["Ca", 0.8721, 0.5046, 0.8224], ["O", 0.4259, 0.1126, 0.7231], ["N", 0.7578, 0.4354, 0.7148], ["Ti", 0.663, 0.712, 0.8075], ["O", 0.5842, 0.673, 0.8423], ["O", 0.5074, 0.9552, 0.6367], ["O", 0.7689, 0.6942, 0.7353], ["O", 0.2709, 0.1777, 0.681], ["O", 0.6526, 0.3175, 0.8358], ["Ca", 0.6644, 0.1655, 0.9326], ["Ti", 0.581, 0.2642, 0.7983], ["Ca", 0.6921, 0.3646, 0.6628], ["O", 0.4769, 0.4047, 0.7389], ["O", 0.3576, 0.8765, 0.6968], ["O", 0.516, 0.3749, 0.6881], ["Ca", 0.0397, 0.1093, 0.6723]]}, "definitions": "The barrier for holes is the channel's valence edge less the insulator's, and that for electrons is the insulator's conduction edge less the channel's. By our own rule, the glass's valence edge passes over one filled level for every 20 anions, which in oxides usually puts it 0.2 to 0.7 eV under the highest, and with nitrogen can put it further. Its conduction edge passes over up to as many empty levels that are spread over fewer than ten atoms.", "run_times": ["r²SCAN and HSE06 on the channel's crystal (4 atoms): 11 s on 16 vCPUs (Intel Xeon).", "melt, quench and vibrations of the glass with PET-MAD, 6 runs (110 atoms): 2,108 to 2,234 s each on 4 vCPUs (AMD EPYC).", "r²SCAN relaxation of the glass in the DFT code, 6 runs (110 atoms): 172 to 1,082 s each on 16 vCPUs (AMD EPYC, Intel Xeon).", "levels of the glass in the DFT code, once with HSE06 and twice with dielectric-dependent PBE0, 6 runs (110 atoms): 370 to 773 s each on 16 vCPUs (AMD EPYC, Intel Xeon).", "melt and quench of the insulator on the channel with PET-MAD, 10 runs (291 atoms): 683 to 1,849 s each on 16 vCPUs (AMD EPYC, Intel Xeon).", "r²SCAN relaxation of the stack in the DFT code, 10 runs (381 atoms): 472 to 1,217 s each on 16 vCPUs (AMD EPYC, Intel Xeon)."]}